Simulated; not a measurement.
{"formula": "Ca3Rh2Zn", "space_group": "R-3c", "property": "Bader charges", "method": {"name": "r²SCAN, with Bader's analysis of the density", "program": "our DFT code", "known_error": "In our tests on over 100 crystals, our DFT code's and VASP's mean charges of an element differed by 0.01 e in the median, and by about 0.3 e at most, in perchlorates, where our DFT code's match a calculation with all the electrons."}, "notes": ["A Bader charge is not an oxidation state: in a salt it's usually smaller, and in an alloy it also counts how the atoms share the space.", "Our own script averages the atoms' charges, and gives any maximum of the density on a bond between two like atoms of a non-metal or metalloid to those atoms.", "Electrons between the atoms, as in an electride, count as an atom's unless the density has a maximum there."], "structure": {"cell": {"a": 8.227, "c": 14.832}, "sites": [["Ca", "18e", 0.3191, 0, 0.25], ["Rh", "12c", 0, 0, 0.1625], ["Zn", "6b", 0, 0, 0]], "relaxed_in": "r²SCAN", "starting_structure": "a calculated one from the Alexandria database"}, "values": {"mean_charges_e": {"Ca": 1.31, "Rh": -1.65, "Zn": -0.63}, "mean_basin_volumes_Å3": {"Ca": 15.6, "Rh": 35.6, "Zn": 26.8}}, "ground_state": {"method": "r²SCAN", "program": "our DFT code", "energy_above_hull_meV_per_atom": 79, "magnetic_order": "none"}, "run_times": {"this_property": ["Our DFT code, r²SCAN single point with Bader charges (12 atoms, 7×7×7 k-mesh): 32 s on 4 vCPUs (AMD EPYC)."]}}